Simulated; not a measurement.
{"formula": "C20H12Cl2N2Pd", "space_group": "P-1", "property": "effective masses", "method": {"name": "r²SCAN+rVV10 without spin–orbit coupling or phonons, as the bare bands' conductivity masses, averaged over each edge's carriers at 300 K", "program": "The DFT code and BoltzTraP2 26.3.1"}, "notes": ["A carrier's mass is the harmonic mean over directions.", "The distance to the next band is the least at one k-point, among the states within 0.1 eV of the edge.", "A density-of-states mass gives the effective density of states at 300 K, and can lie under the conductivity mass where a band isn't parabolic.", "Coordinates of k are in the reciprocal axes of the conventional cell.", "The remaining notes are on the crystal's structure and ground state.", "In a crystal of molecules, the gap in r²SCAN+rVV10 was typically 35 to 45% narrower than by G₀W₀ in our tests."], "caution": "Some of these results are doubtful; see the notes after them.", "structure": {"cell": {"a": 7.304, "b": 8.323, "c": 15.015, "alpha": 80.11, "beta": 88.21, "gamma": 69.8}, "sites": [["N", "2i", 0.0296, 0.1361, 0.1905], ["N", "2i", 0.2151, 0.2086, 0.8524], ["H", "2i", 0.0341, 0.5343, 0.6958], ["H", "2i", 0.0399, 0.2719, 0.9596], ["H", "2i", 0.0486, 0.1657, 0.5334], ["H", "2i", 0.1611, 0.4101, 0.5403], ["H", "2i", 0.185, 0.4904, 0.9916], ["H", "2i", 0.2071, 0.9552, 0.43], ["H", "2i", 0.2436, 0.0468, 0.1006], ["H", "2i", 0.257, 0.4776, 0.2206], ["H", "2i", 0.4103, 0.2535, 0.119], ["H", "2i", 0.4359, 0.4452, 0.447], ["H", "2i", 0.4255, 0.6461, 0.2261], ["H", "2i", 0.4565, 0.5321, 0.8986], ["Pd", "2i", 0.0918, 0.0371, 0.8303], ["C", "2i", 0.0316, 0.3744, 0.2591], ["C", "2i", 0.0491, 0.751, 0.7515], ["C", "2i", 0.1559, 0.2989, 0.9199], ["C", "2i", 0.1673, 0.1803, 0.4916], ["C", "2i", 0.1887, 0.1412, 0.1455], ["C", "2i", 0.1957, 0.3797, 0.2119], ["C", "2i", 0.2137, 0.7638, 0.7035], ["C", "2i", 0.2318, 0.3182, 0.496], ["C", "2i", 0.2385, 0.4174, 0.9375], ["C", "2i", 0.2576, 0.0611, 0.4358], ["C", "2i", 0.2779, 0.2597, 0.1552], ["C", "2i", 0.355, 0.7695, 0.6601], ["C", "2i", 0.3624, 0.2303, 0.8], ["C", "2i", 0.3869, 0.3369, 0.4451], ["C", "2i", 0.3909, 0.4398, 0.8852], ["C", "2i", 0.416, 0.0763, 0.3844], ["C", "2i", 0.4249, 0.1303, 0.7311], ["C", "2i", 0.4542, 0.3453, 0.8161], ["C", "2i", 0.4834, 0.2158, 0.3898], ["C", "2i", 0.497, 0.0401, 0.6749], ["Cl", "2i", 0.0765, 0.7741, 0.297], ["Cl", "2i", 0.2494, 0.8524, 0.961]], "relaxed_in": "r²SCAN+rVV10", "starting_structure": "a measured one from the Crystallography Open Database"}, "values": {"electron_mass_mₑ": 2.4, "electron_masses_by_direction_mₑ": {"at 4° from [10−1]": 1.2, "at 16° from b": 3.0, "at 27° from the normal to the bc plane": 8.8}, "electron_density_of_states_mass_mₑ": 2.7, "effective_density_of_conduction_states_at_300_K_per_cm3": 1.1e+20, "conduction_bottom_at": "zone-boundary point k = (0, 0.5, 0.5)", "distance_to_the_next_conduction_band_eV": 0.05, "hole_mass_mₑ": 14, "hole_masses_by_direction_mₑ": {"at 11° from [10−1]": 7.8, "at 27° from [101]": 16, "at 2° from the normal to the ac plane": 41}, "hole_density_of_states_mass_mₑ": 7.2, "effective_density_of_valence_states_at_300_K_per_cm3": 4.8e+20, "valence_top_at": "zone-boundary point k = (0, 0.5, 0)", "distance_to_the_next_valence_band_eV": 0.0}, "ground_state": {"method": "r²SCAN+rVV10", "program": "dft", "energy_above_hull_meV_per_atom": 333, "magnetic_order": "none"}, "notes_on_the_results": {"on_the_method": {"known_error": "We have no test on crystals of molecules or on bands as narrow as its holes', whose masses depend strongly on the functional, and whose real carriers often hop as small polarons."}}, "run_times": {"this_property": ["r²SCAN+rVV10 single point with band energies, 5 runs (74 atoms, 18 k-points): from 26 s (bands at 38 k-points) to 1.8 min (bands at 320 k-points) on 16 vCPUs (Intel Xeon), summing to 6.9 min.", "BoltzTraP2, band interpolation and Boltzmann transport (74 atoms, 11 bands, 536 irreducible k-points): 5 s on 4 vCPUs (AMD EPYC).", "Together these used 1.8 vCPU-hours."]}}